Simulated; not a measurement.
{"formula": "Li2AgReCl8", "space_group": "P2/m", "property": "Bader charges", "method": {"name": "r²SCAN+rVV10, with Bader's analysis of the density", "program": "our DFT code", "known_error": "In our tests on over 100 crystals, our DFT code's and VASP's mean charges of an element differed by 0.01 e in the median, and by about 0.3 e at most, in perchlorates, where our DFT code's match a calculation with all the electrons."}, "notes": ["Sites are numbered by element in the order of the structure's list, and are given only where an element's atoms differ by 0.05 e or more.", "A Bader charge is not an oxidation state: in a salt it's usually smaller, and in an alloy it also counts how the atoms share the space.", "Our own script averages the atoms' charges, and gives any maximum of the density on a bond between two like atoms of a non-metal or metalloid to those atoms.", "The values leave out spin–orbit coupling.", "The remaining notes are on the crystal's structure and ground state.", "The ground state's two gaps alone don't show whether spin–orbit coupling has inverted the bands.", "Without a U, the gap in r²SCAN+rVV10 of a compound with moments on an open d shell can be several times too narrow.", "The magnetic orders were compared without spin–orbit coupling, which is strong on Re, and can change which is lowest.", "r²SCAN+rVV10 can choose the wrong magnetic order, or give one to a crystal that really has none."], "caution": "The crystal's structure or ground state is in some doubt; see the notes after the results.", "structure": {"cell": {"a": 5.663, "b": 7.732, "c": 5.968, "beta": 94.55}, "sites": [["Li", "2i", 0, 0.2432, 0], ["Ag", "1g", 0.5, 0, 0.5], ["Re", "1h", 0.5, 0.5, 0.5], ["Cl", "2m", 0.2167, 0, 0.1778], ["Cl", "2n", 0.2345, 0.5, 0.1751], ["Cl", "4o", 0.2789, 0.2834, 0.6588]], "relaxed_in": "r²SCAN+rVV10", "starting_structure": "a calculated one from the Alexandria database"}, "values": {"mean_charges_e": {"Li": 0.92, "Ag": 0.8, "Re": 1.88, "Cl": -0.56}, "charges_of_unlike_sites_e": {"Cl1": -0.63, "Cl2": -0.6, "Cl3": -0.51}, "mean_basin_volumes_Å3": {"Li": 3.7, "Ag": 17.6, "Re": 13.0, "Cl": 27.8}}, "ground_state": {"method": "r²SCAN+rVV10", "program": "our DFT code", "energy_above_hull_meV_per_atom": 26, "magnetic_order": "antiferromagnetic"}, "notes_on_the_results": {"notes": ["The remaining notes are on the crystal's structure and ground state.", "The crystal's strongest bonds, judged by their lengths, formed layers before its relaxation, and now form a three-dimensional network."]}, "run_times": {"this_property": ["Our DFT code, r²SCAN+rVV10 single point with Bader charges (24 atoms, 180 k-points, spin-polarised): 1.8 min on 16 vCPUs (Intel Xeon)."]}}